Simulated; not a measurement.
{"formula": "AgGe3Te4", "space_group": "Pm", "property": "plasma frequency and Fermi velocity", "method": {"name": "r²SCAN+rVV10", "program": "The DFT code and BoltzTraP2 26.3.1", "known_error": "In our tests on 28 metals, its plasma frequencies missed the measured ones by 13% in the median and were mostly too high, most of all in the magnets Fe and FeSn, at 1.7 and 2.6 times the measured."}, "notes": ["BoltzTraP2 interpolated the bands from 732 irreducible k-points. The sums over the Fermi surface are at 300 K, without spin–orbit coupling. The plasma frequency is Drude's, unscreened. All electrons are taken to have one mean free path λ, which isn't calculated. Correlations that make electrons heavier are left out."], "structure": {"cell": {"a": 7.179, "b": 4.126, "c": 7.361, "beta": 109.29}, "sites": [["Ag", "1a", 0, 0, 0], ["Ge", "1a", 0.4995, 0, 0.5043], ["Ge", "1b", 0.4918, 0.5, 0.9737], ["Ge", "1b", 0.9924, 0.5, 0.4795], ["Te", "1a", 0.2541, 0, 0.7629], ["Te", "1a", 0.7525, 0, 0.2663], ["Te", "1b", 0.2475, 0.5, 0.264], ["Te", "1b", 0.7465, 0.5, 0.7606]], "relaxed_in": "r²SCAN+rVV10", "starting_structure": "a calculated one from the Alexandria database"}, "values": {"plasma_frequency_eV": 3.66, "rms_fermi_velocity_1e5_m_per_s": 6.15, "resistivity_times_mean_free_path_1e-16_ohm_m2": 23.7, "lowest_plasma_frequency_eV": 3.39, "highest_plasma_frequency_eV": 3.84, "resistivity_times_mean_free_path_along_best_axis_1e-16_ohm_m2": 21.8, "resistivity_times_mean_free_path_along_worst_axis_1e-16_ohm_m2": 26.8}, "ground_state": {"method": "r²SCAN+rVV10", "program": "dft", "energy_above_hull_meV_per_atom": 27, "magnetic_order": "none"}, "notes_on_the_results": {"notes": ["The plasma frequency is 3.84 eV at 8° from [10−1], 3.74 along b and 3.39 at 6° from [101], with a root mean square of 3.66. On their own k-mesh, these sums have 0.35 states per eV and atom at the Fermi level.", "The resistivity times λ is 21.8 × 10⁻¹⁶ Ω m² at 7° from [10−1], 22.9 along b and 26.8 at 6° from [101], with a harmonic mean of 23.7."]}, "run_times": {"this_property": ["r²SCAN+rVV10 single point with band energies, 5 runs (8 atoms, 240 k-points): from 15 s (bands at 113 k-points) to 29 s (bands at 320 k-points) on 16 vCPUs (AMD EPYC), summing to 1.9 min.", "BoltzTraP2, band interpolation and Boltzmann transport, 3 runs (8 atoms, 3 bands): from 4 s (288 irreducible k-points) to 6 s (732 irreducible k-points) on 4 vCPUs (AMD EPYC), summing to 15 s.", "Together these used 31 vCPU-minutes."]}}